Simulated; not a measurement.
{"formula": "CaFeB14", "space_group": "Imma", "property": "relaxed structure and formation energy", "method": {"name": "r²SCAN", "program": "dft", "known_error": "On alloys and other crystals with few anions or none in our tests, it missed measured formation enthalpies by 0.05 eV per atom and volumes by 1.5% on average. Its competing phases and elements may have used any of our builds. Put on one zero, their energies agreed within 0.13 meV per atom in nine of ten, but about one magnetic run in fifty ended in another state."}, "notes": ["A learned potential took the relaxation's first steps, and DFT finished it. No distortion of lower symmetry was looked for, except any that an order of spins or orbitals brings, so the crystal may be unstable against one.", "The hull is built from a list of measured and predicted phases of these elements, in the same method. Most of those were relaxed by a learned potential and then loosely by DFT, which in a few left the potential's cell as it was.", "In our tests the cohesive energies of 22 transition metals missed by 0.4 eV per atom on average, and a compound carries its elements' errors in proportion.", "A label such as B1 counts that element's sites, in the structure's order.", "Our list of phases has no other structure of this formula, so none was compared.", "r²SCAN puts the magnetic metals Cr, Fe and Co too low in energy beside many of their compounds, so one that has been made can seem unstable, most of all where that element is among its competing phases. In our tests, the formation energies of CoSb, Co₂P, Zr₂Co, HfCo₂, FeGe, FeSi and Cr₃Si lay about 0.1 to 0.2 eV per atom above measured ones, but those of Pt's alloys with Cr or Fe (CrPt₃, FePt, FePt₃ and Fe₃Pt) lay about as far below.", "Its gap is called direct or indirect in the zone of the magnetic cell, which is twice as large as the crystal's primitive cell and folds its bands.", "In an intermetallic compound, boride, carbide or silicide of a transition metal, the gap in r²SCAN can be too wide as well as too narrow.", "r²SCAN can choose the wrong magnetic order, or give one to a crystal that really has none."], "values": {"formation_energy_eV_per_atom": -0.189, "energy_above_hull_meV_per_atom": 53, "cohesive_energy_eV_per_atom": 6.03, "band_gap_eV": 0.47, "gap_is_direct": false, "least_direct_gap_eV": 0.68, "density_g_per_cm3": 3.22, "volume_Å3_per_atom": 7.98, "magnetic_order": "antiferromagnetic", "kind_of_order_is_decided_in_this_method": true, "net_moment_μB_per_formula_unit": 0.0, "dimensions_of_bonding": 3, "is_polar": false, "nearest_neighbours_Å": {"B–B": 1.75, "Fe–B": 2.12, "Ca–B": 2.5}, "neighbours": {"Ca": "16 B at 2.50 to 2.84 Å [4 more B at 3.19 Å]", "Fe": "12 B (4 at 2.12, 4 at 2.35 and 4 at 2.47 Å) [4 more B at 2.91 Å]", "B1": "6 B at 1.77 to 1.86 Å and 2 Fe at 2.35 Å", "B2": "3 B (2 at 1.75 and 1 at 1.78 Å), 2 Fe at 2.12 Å and 1 Ca at 2.50 Å", "B3": "6 B at 1.77 to 1.86 Å and 1 Ca at 2.84 Å", "B4": "6 B (2 at 1.80, 3 at 1.81 and 1 at 1.87 Å) and 2 Ca at 2.76 and 2.84 Å", "B5": "6 B at 1.75 to 1.84 Å, 1 Fe at 2.47 Å and 1 Ca at 2.79 Å"}, "shortest_distances_of_other_pairs_Å": {"Fe–Fe": 2.93, "Ca–Ca": 3.45, "Ca–Fe": 3.55}, "lowest_mixture_of_other_formulas": [{"formula": "CaB6", "space_group": "Pm-3m", "share_of_atoms": 0.438, "formation_energy_eV_per_atom": -0.477, "structure_is_from": "the Materials Project"}, {"formula": "B", "share_of_atoms": 0.438}, {"formula": "FeB", "space_group": "Cmcm", "share_of_atoms": 0.125, "formation_energy_eV_per_atom": -0.265, "structure_is_from": "the Materials Project"}], "energy_above_that_mixture_meV_per_atom": 53}, "structure": {"cell": {"a": 5.861, "b": 10.522, "c": 8.281}, "sites": [["Ca", "4e", 0, 0.25, 0.64], ["Fe", "4c", 0.25, 0.25, 0.25], ["B", "8h", 0, 0.0876, 0.1671], ["B", "8h", 0, 0.1402, 0.3716], ["B", "8h", 0, 0.1659, 0.9664], ["B", "16j", 0.1597, 0.0584, 0.8384], ["B", "16j", 0.2481, 0.0792, 0.0453]], "relaxed_in": "r²SCAN", "before_relaxation": {"source": "a calculated one from the Alexandria database", "space_group": "Imma", "cell": {"a": 5.849, "b": 10.552, "c": 8.283}, "sites": [["Ca", "4e", 0, 0.25, 0.6376], ["Fe", "4c", 0.25, 0.25, 0.25], ["B", "8h", 0, 0.0873, 0.1677], ["B", "8h", 0, 0.1361, 0.3703], ["B", "8h", 0, 0.1661, 0.9666], ["B", "16j", 0.1602, 0.059, 0.8383], ["B", "16j", 0.2483, 0.0795, 0.046]]}}, "notes_on_the_results": {"notes": ["The formation energy is relative to fcc Ca, ferromagnetic bcc Fe and α-rhombohedral B."]}, "run_times": {"relaxation_and_ground_state": ["The learned potential PET-OMat, first guess at the structure, which DFT may not use (32 atoms): 15 s on 4 vCPUs (Intel Xeon).", "r²SCAN single point (32 atoms, 45 k-points, spin-polarised): 27 s on 4 vCPUs (Intel Xeon).", "r²SCAN single point, 14 runs: from 10 s (32 atoms, 144 k-points, light settings) to 53 s (64 atoms, 96 k-points, spin-polarised, light settings) on 16 vCPUs (Intel Xeon), summing to 5.9 min.", "r²SCAN relaxation, 2 runs (spin-polarised): 39 s (64 atoms, 54 k-points, 5 steps) and 56 s (32 atoms, 192 k-points, 8 steps) on 16 vCPUs (Intel Xeon).", "r²SCAN single point with band energies, 4 runs (64 atoms, 80 k-points, spin-polarised): from 29 s (bands at 14 k-points) to 1.9 min (bands at 69 k-points) on 16 vCPUs (Intel Xeon), summing to 4.0 min.", "Together these used 3.1 vCPU-hours."]}}